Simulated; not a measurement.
{"formula": "La2NiGa12", "space_group": "P4/nbm", "property": "relaxed structure and formation energy", "method": {"name": "r²SCAN", "program": "dft", "known_error": "On alloys and other crystals with few anions or none in our tests, it missed measured formation enthalpies by 0.05 eV per atom and volumes by 1.5% on average. Its competing phases and elements may have used one too. Put on one zero, their energies agreed within 0.13 meV per atom in nine of ten, but about one magnetic run in fifty ended in another state."}, "notes": ["A learned potential took the relaxation's first steps, and DFT finished it. No distortion of lower symmetry was looked for, except any that an order of spins or orbitals brings, so the crystal may be unstable against one.", "The hull is built from a list of measured and predicted phases of these elements, in the same method. Most of those were relaxed by a learned potential and then loosely by DFT, which in a few left the potential's cell as it was.", "In our tests the cohesive energies of 22 transition metals missed by 0.4 eV per atom on average, and a compound carries its elements' errors in proportion.", "The states at the Fermi level are averaged over about 0.1 eV.", "A label such as Ga1 counts that element's sites, in the structure's order.", "The formation energy is relative to double hcp La, ferromagnetic fcc Ni and α-Ga.", "Our list of phases has no other structure of this formula, so none was compared."], "structure": {"origin_choice": 2, "cell": {"a": 6.066, "c": 15.443}, "sites": [["La", "4h", 0.75, 0.25, 0.2427], ["Ni", "2c", 0.75, 0.25, 0], ["Ga", "4g", 0.25, 0.25, 0.1795], ["Ga", "4g", 0.25, 0.25, 0.3394], ["Ga", "8m", 0.0003, 0.9997, 0.0823], ["Ga", "8m", 0.0643, 0.9357, 0.5724]], "relaxed_in": "r²SCAN", "before_relaxation": {"source": "a measured one from the Crystallography Open Database", "space_group": "P4/nbm", "origin_choice": 2, "cell": {"a": 6.073, "c": 15.547}, "sites": [["La", "4h", 0.75, 0.25, 0.2445], ["Ni", "2c", 0.75, 0.25, 0], ["Ga", "4g", 0.25, 0.25, 0.1802], ["Ga", "4g", 0.25, 0.25, 0.3394], ["Ga", "8m", 0.0004, 0.9996, 0.0828], ["Ga", "8m", 0.0669, 0.9331, 0.5721]]}}, "values": {"formation_energy_eV_per_atom": -0.47, "energy_above_hull_meV_per_atom": 2, "cohesive_energy_eV_per_atom": 3.58, "band_gap_eV": 0.0, "states_at_fermi_level_per_eV_per_atom": 0.24, "unenhanced_sommerfeld_coefficient_mJ_per_K2_per_mol_of_atoms": 0.57, "density_g_per_cm3": 6.86, "volume_Å3_per_atom": 18.94, "magnetic_order": "none", "dimensions_of_bonding": 3, "is_polar": false, "nearest_neighbours_Å": {"Ga–Ga": 2.47, "Ni–Ga": 2.49, "La–Ga": 3.19}, "neighbours": {"La": "14 Ga at 3.19 to 3.38 Å", "Ni": "8 Ga (4 at 2.49 and 4 at 2.50 Å) [cube]", "Ga1": "5 Ga (1 at 2.47 and 4 at 2.62 Å) and 4 La at 3.19 Å", "Ga2": "5 Ga (1 at 2.47 and 4 at 2.60 Å) and 4 La at 3.38 Å", "Ga3": "2 Ni at 2.49 and 2.50 Å, 7 Ga (1 at 2.54, 2 at 2.62 and 4 at 3.03 Å) and 2 La at 3.27 and 3.28 Å", "Ga4": "10 Ga (3 at 2.49 to 2.60 and 7 at 3.13 to 3.19 Å) and 1 La at 3.27 Å"}, "shortest_distances_of_other_pairs_Å": {"La–Ni": 3.75}, "lowest_mixture_of_other_formulas": [{"formula": "LaNiGa6", "space_group": "P4/mmm", "share_of_atoms": 0.533, "formation_energy_eV_per_atom": -0.518, "structure_is_by_analogy": true}, {"formula": "LaGa6", "space_group": "C2/m", "share_of_atoms": 0.467, "formation_energy_eV_per_atom": -0.419, "structure_is_from": "our own calculations"}], "energy_above_that_mixture_meV_per_atom": 2}, "measured": ["Measured at 298 K: a = 6.073 Å and c = 15.547 Å (Cho et al., Chemistry of Materials, 2008; COD 4001262). The relaxed volume is 0.9% smaller. In the measured cell, the relaxed fractional coordinates put every atom within 0.03 Å of its measured place.", "Measured: volume 19.11 Å³/atom (298 K, diffraction)."], "notes_on_the_results": {"notes": ["No moments survive from a start with parallel spins."]}, "run_times": {"relaxation_and_ground_state": ["The learned potential PET-OMat, first guess at the structure, which DFT may not use (30 atoms): 10 s on 4 vCPUs (Intel Xeon).", "r²SCAN single point, 2 runs (30 atoms): 27 s (64 k-points, light settings) and 42 s (16 k-points, spin-polarised) on 4 vCPUs (AMD EPYC).", "r²SCAN single point, 2 runs (30 atoms): 19 s (64 k-points, spin-polarised, light settings) and 27 s (192 k-points) on 16 vCPUs (AMD EPYC).", "r²SCAN relaxation (30 atoms, 72 k-points, 8 steps): 55 s on 16 vCPUs (AMD EPYC).", "r²SCAN single point with band energies (30 atoms, 100 k-points, bands at 63 k-points): 38 s on 16 vCPUs (AMD EPYC).", "Together these used 42 vCPU-minutes."]}}